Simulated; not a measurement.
{"formula": "Sr3Ce2UN6", "space_group": "C2/m", "property": "Bader charges", "method": {"name": "r²SCAN, with Bader's analysis of the density", "program": "our DFT code", "known_error": "In our tests on over 100 crystals, our DFT code's and VASP's mean charges of an element differed by 0.01 e in the median, and by about 0.3 e at most, in perchlorates, where our DFT code's match a calculation with all the electrons."}, "notes": ["A Bader charge is not an oxidation state: in a salt it's usually smaller, and in an alloy it also counts how the atoms share the space.", "Our own script averages the atoms' charges, and gives any maximum of the density on a bond between two like atoms of a non-metal or metalloid to those atoms.", "Electrons between the atoms, as in an electride, count as an atom's unless the density has a maximum there.", "The values leave out spin–orbit coupling.", "The remaining notes are on the crystal's structure and ground state.", "r²SCAN leaves the 4f electron of trivalent Ce at the Fermi level, which can make an insulator a metal. A partly filled 4f shell has several states in r²SCAN, and a calculation can end in one that is up to 0.1 eV per atom above the lowest.", "A partly filled 5f shell has several states in r²SCAN, and a calculation can end in one that is up to 0.1 eV per atom above the lowest, with another gap and another ranking of the magnetic orders. In our tests, r²SCAN's volumes for metals with moments on uranium ran from 4% too small to 7% too large. In our tests against measurement, r²SCAN bound U₂N₃ too strongly, by 0.12 to 0.15 eV per atom, though it had UN's formation energy right.", "DFT can miss strong correlation in the 5f bands of uranium, so the real states at the Fermi level may be quite different.", "r²SCAN can give a metal moments that are too large, or that the real one lacks, and can choose the wrong order."], "caution": "The crystal's structure or ground state is in some doubt; see the notes after the results.", "values": {"mean_charges_e": {"Sr": 1.42, "Ce": 1.92, "U": 2.32, "N": -1.74}, "mean_basin_volumes_Å3": {"Sr": 17.7, "Ce": 17.8, "U": 16.6, "N": 16.5}}, "structure": {"cell": {"a": 6.281, "b": 10.88, "c": 6.34, "beta": 109.3}, "sites": [["Sr", "2a", 0, 0, 0], ["Sr", "4g", 0, 0.3345, 0], ["Ce", "4h", 0, 0.1667, 0.5], ["U", "2d", 0, 0.5, 0.5], ["N", "4i", 0.2559, 0, 0.7043], ["N", "8j", 0.2245, 0.344, 0.7054]], "relaxed_in": "r²SCAN", "starting_structure": "a calculated one from the Alexandria database"}, "ground_state": {"method": "r²SCAN", "program": "our DFT code", "energy_above_hull_meV_per_atom": 0, "magnetic_order": "ferrimagnetic", "kind_of_order_is_decided_in_this_method": false}, "notes_on_the_results": {"notes": ["The remaining notes are on the crystal's structure and ground state.", "The ground state's moments on uranium are the spins alone, without the orbital moments that spin–orbit coupling brings. The real moments on uranium, and their order, may be quite different, and in many such metals they vanish.", "The magnetic order is undecided, since the lowest states are too close to rank with confidence."]}, "run_times": {"this_property": ["Our DFT code, r²SCAN single point with Bader charges (12 atoms, 8×8×8 k-mesh, spin-polarised): 2.0 min on 16 vCPUs (Intel Xeon)."]}}